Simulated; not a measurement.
{"formula": "Na5YW4O16", "space_group": "I4_1/a", "property": "effective masses", "method": {"name": "r²SCAN without spin–orbit coupling or phonons, as the bare bands' conductivity masses, averaged over each edge's carriers at 300 K", "program": "The DFT code and BoltzTraP2 26.3.1"}, "notes": ["A carrier's mass is the harmonic mean over directions.", "The distance to the next band is the least at one k-point, among the states within 0.1 eV of the edge.", "A density-of-states mass gives the effective density of states at 300 K, and can lie under the conductivity mass where a band isn't parabolic.", "Spin–orbit coupling on its heavy atoms can change the masses markedly.", "The remaining notes are on the crystal's structure and ground state.", "In a wide-gap oxide of Ti, V, Nb, Ta, Mo or W, the gap in r²SCAN is typically 0 to 15% below the measured edge of absorption, by our tests."], "caution": "Some of these results are doubtful; see the notes after them.", "values": {"electron_mass_mₑ": 5.3, "electron_masses_by_direction_mₑ": {"in the ab plane": 4.4, "along c": 8.7}, "electron_density_of_states_mass_mₑ": 4.4, "effective_density_of_conduction_states_at_300_K_per_cm3": 2.3e+20, "conduction_bottom_at": "Γ", "distance_to_the_next_conduction_band_eV": 0.01, "hole_mass_mₑ": 13, "hole_masses_by_direction_mₑ": {"in the ab plane": 14, "along c": 12}, "hole_density_of_states_mass_mₑ": 13, "effective_density_of_valence_states_at_300_K_per_cm3": 1.2e+21, "valence_top_at": "Γ", "distance_to_the_next_valence_band_eV": 0.0}, "structure": {"origin_choice": 2, "cell": {"a": 11.436, "c": 11.262}, "sites": [["Na", "4a", 0, 0.25, 0.125], ["Na", "16f", 0.1198, 0.0447, 0.8447], ["Y", "4b", 0, 0.25, 0.625], ["W", "16f", 0.093, 0.0669, 0.3642], ["O", "16f", 0.0303, 0.398, 0.275], ["O", "16f", 0.0608, 0.3644, 0.7886], ["O", "16f", 0.0808, 0.4283, 0.5582], ["O", "16f", 0.1837, 0.465, 0.9807]], "relaxed_in": "r²SCAN", "starting_structure": "a calculated one from the Materials Project"}, "ground_state": {"method": "r²SCAN", "program": "dft", "energy_above_hull_meV_per_atom": 0, "magnetic_order": "none"}, "notes_on_the_results": {"notes": ["Two bands meet at the valence top, to within 5 meV."], "on_the_method": {"known_error": "We have no test on bands as narrow as its electrons' and holes', whose masses depend strongly on the functional, and whose real carriers often hop as small polarons."}}, "run_times": {"this_property": ["r²SCAN single point with band energies, 5 runs (52 atoms, 16 k-points): from 12 s (bands at 14 k-points) to 2.7 min (bands at 320 k-points) on 16 vCPUs (AMD EPYC), summing to 6.3 min.", "BoltzTraP2, band interpolation and Boltzmann transport (52 atoms, 29 bands, 108 irreducible k-points): 6 s on 4 vCPUs (Intel Xeon).", "Together these used 1.7 vCPU-hours."]}}